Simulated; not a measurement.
{"formula": "Tl2Ba3SrCu2HgO10", "space_group": "I4mm", "property": "magnetic ground state among collinear orders", "method": {"name": "r²SCAN+U (U = 3 eV on Cu)", "program": "dft", "known_error": "It can choose the wrong order, or give one to a crystal that really has none, and on three antiferromagnets of divalent Cu in our tests, r²SCAN with a U made the strongest coupling 1.3 to 1.9 times the measured one. Its competing phases and elements may have used any of our builds. Put on one zero, their energies agreed within 0.13 meV per atom in nine of ten, but about one magnetic run in fifty ended in another state."}, "notes": ["The moments are spins alone, and a site's is that within a sphere whose radius is about 0.4 of its atom's shortest bond.", "A label such as Cu1 counts that element's sites, in the structure's order.", "The values with spin–orbit coupling rest on a further run, with no atom moved and the spins started along c. All the others leave it out.", "In our tests on ten oxides and oxychlorides of divalent Cu, the gap in r²SCAN with a U missed measured ones by 0.4 eV on average, and was from 1.0 too narrow to 0.4 too wide.", "Where Cu is beyond divalent, the gap and the moments can be false: r²SCAN with a U gave both to LaCuO₃, whose films are paramagnetic metals (Wang et al., arXiv:2504.07369, 2025)."], "caution": "Some of these results are doubtful; see the notes after them.", "structure": {"cell": {"a": 3.864, "c": 42.299}, "sites": [["Tl", "2a", 0, 0, 0], ["Tl", "2a", 0, 0, 0.4471], ["Ba", "2a", 0, 0, 0.568], ["Ba", "2a", 0, 0, 0.6575], ["Ba", "2a", 0, 0, 0.7967], ["Sr", "2a", 0, 0, 0.8815], ["Cu", "2a", 0, 0, 0.1128], ["Cu", "2a", 0, 0, 0.3427], ["Hg", "2a", 0, 0, 0.2271], ["O", "2a", 0, 0, 0.0469], ["O", "2a", 0, 0, 0.1804], ["O", "2a", 0, 0, 0.2738], ["O", "2a", 0, 0, 0.4001], ["O", "2a", 0, 0, 0.4953], ["O", "2a", 0, 0, 0.9517], ["O", "4b", 0, 0.5, 0.1129], ["O", "4b", 0, 0.5, 0.3419]], "relaxed_in": "r²SCAN+U (U = 3 eV on Cu)", "starting_structure": "a calculated one from the Materials Project"}, "values": {"magnetic_order": "antiferromagnetic", "kind_of_order_is_decided_in_this_method": true, "net_moment_μB_per_formula_unit": 0.0, "site_moments_μB": {"Cu1": [0.56, -0.56], "Cu2": [0.57, -0.57]}, "with_spin_orbit": {"sizes_of_spin_moments_μB": {"Cu": 0.56}}, "without_it_on_the_same_k_points": {"sizes_of_spin_moments_μB": {"Cu": 0.56}}, "list_of_orders": [{"order": "the ground state's order (spins opposed in all of the Cu1–Cu1 pairs at 3.85 Å, all of the Cu2–Cu2 pairs at 3.85 Å and all of the Cu1–Cu2 pairs at 9.77 Å)", "energy_meV_per_magnetic_atom": -141}, {"order": "spins opposed in all of the Cu1–Cu1 pairs at 3.85 Å, all of the Cu2–Cu2 pairs at 3.85 Å and none of the Cu1–Cu2 pairs at 9.77 Å", "energy_meV_per_magnetic_atom": -141}, {"order": "spins opposed in all of the Cu1–Cu1 pairs at 3.85 Å, none of the Cu2–Cu2 pairs at 3.85 Å and half of the Cu1–Cu2 pairs at 9.77 Å", "energy_meV_per_magnetic_atom": -73}, {"order": "parallel spins (0.4 μB on Cu)", "energy_meV_per_magnetic_atom": 0}]}, "ground_state": {"method": "r²SCAN+U", "program": "dft", "energy_above_hull_meV_per_atom": 11}, "notes_on_the_results": {"notes": ["By their coarse meshes of k-points, the list's energies can be several meV off.", "Spins are opposed in all of the Cu1–Cu1 pairs at 3.86 Å and in all of the Cu2–Cu2 pairs at 3.86 Å. The pairs that O bridges at over 140° are Cu–O–Cu at 3.86 Å (178 to 180°), all opposed.", "This is the lowest state found from 12 collinear starts. The list's distances and energies, per Cu, are from rougher runs with fewer k-points, on the structure relaxed from parallel spins. With the two compared states relaxed and with the full k-points, this state lies 152 meV per Cu below parallel spins. The list leaves out further states, from −68 up.", "The electrons with a U may settle in several states, and this is the lowest that a search found in this cell.", "The ground state's band edges weren't searched for again with spin–orbit coupling, so its gap with that may be too wide."]}}